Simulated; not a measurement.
{"formula": "Mn2(SO3)(OH)2", "space_group": "Pnma", "property": "band gap", "method": {"name": "HSE06, without phonons or spin–orbit coupling", "program": "dft"}, "notes": ["HSE06's band edges were sought on its k-mesh, at points where the ground state's bands lie at or near their edges, and where its own levels pointed to a narrower gap. So a place that symmetry doesn't fix is usually taken from those bands, and is only rough.", "Excitations within a partly filled d shell can absorb light far below this gap.", "Coordinates of k are in the reciprocal axes of the conventional cell.", "The remaining notes are on the crystal's structure and ground state.", "r²SCAN+U can choose the wrong magnetic order, or give one to a crystal that really has none."], "structure": {"cell": {"a": 7.38, "b": 10.351, "c": 5.729}, "sites": [["Mn", "8d", 0.0972, 0.0583, 0.2362], ["H", "8d", 0.1741, 0.6484, 1.0164], ["S", "4c", 0.3389, 0.25, 0.8933], ["O", "4c", 0.1868, 0.25, 0.079], ["O", "8d", 0.044, 0.6319, 0.4485], ["O", "8d", 0.1609, 0.5652, 0.9418]], "relaxed_in": "r²SCAN+U (U = 1.7 eV on Mn)", "starting_structure": "a measured one from the Crystallography Open Database"}, "values": {"band_gap_eV": 5.06, "gap_type": "indirect", "valence_top_at": "zone-boundary point k = (0, 0.5, 0.5)", "conduction_bottom_at": "near k = (0, 0.13, 0.33)", "least_direct_gap_eV": 5.1, "least_direct_gap_at": "near k = (0, 0.21, 0.4)", "sizes_of_the_largest_moments_within_atomic_spheres_μB": {"Mn": 4.26}}, "ground_state": {"method": "r²SCAN+U", "program": "dft", "energy_above_hull_meV_per_atom": 52, "band_gap_eV": 4.02, "magnetic_order": "antiferromagnetic"}, "notes_on_the_results": {"notes": ["At their nearest, the two edges' k-points lie 0.29 Å⁻¹ apart."], "on_the_method": {"known_error": "We have no test on such salts of divalent manganese, and in our tests on ten ionic halides without moments, to which it gave 4 to 6 eV, HSE06 was 1.1 to 2.6 eV narrower than the measured band gap."}}, "run_times": {"this_property": ["HSE06 single point with band energies (40 atoms, 18 k-points, bands at 8 k-points, spin-polarised): 58 s on 16 vCPUs (AMD EPYC)."]}}